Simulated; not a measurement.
{"formula": "PtCu2Zn4", "space_group": "I4/mmm", "property": "relaxed structure and formation energy", "method": {"name": "r²SCAN", "program": "dft", "known_error": "On alloys and other crystals with few anions or none in our tests, it missed measured formation enthalpies by 0.05 eV per atom and volumes by 1.5% on average. Its competing phases and elements may have used any of our builds. Put on one zero, their energies agreed within 0.13 meV per atom in nine of ten, but about one magnetic run in fifty ended in another state."}, "notes": ["The values with spin–orbit coupling rest on a further run, with no atom moved. All the others leave it out.", "The hull is built from a list of measured and predicted phases of these elements, in the same method. Most of those were relaxed by a learned potential and then loosely by DFT, which in a few left the potential's cell as it was.", "In our tests the cohesive energies of 22 transition metals missed by 0.4 eV per atom on average, and a compound carries its elements' errors in proportion.", "The states at the Fermi level are averaged over about 0.1 eV.", "The formation energy is relative to fcc Pt, fcc Cu and hcp Zn.", "Our list of phases has no other structure of this formula, so none was compared."], "structure": {"cell": {"a": 5.38, "c": 7.023}, "sites": [["Pt", "2a", 0, 0, 0], ["Cu", "4c", 0, 0.5, 0], ["Zn", "8f", 0.25, 0.25, 0.25]], "relaxed_in": "r²SCAN", "before_relaxation": {"source": "a calculated one from the Alexandria database", "space_group": "I4/mmm", "cell": {"a": 5.739, "c": 6.433}, "sites": [["Pt", "2a", 0, 0, 0], ["Cu", "4c", 0, 0.5, 0], ["Zn", "8f", 0.25, 0.25, 0.25]]}}, "values": {"formation_energy_eV_per_atom": -0.222, "energy_above_hull_meV_per_atom": 67, "cohesive_energy_eV_per_atom": 2.99, "band_gap_eV": 0.0, "states_at_fermi_level_per_eV_per_atom": 0.25, "unenhanced_sommerfeld_coefficient_mJ_per_K2_per_mol_of_atoms": 0.59, "density_g_per_cm3": 9.54, "volume_Å3_per_atom": 14.52, "magnetic_order": "none", "formation_energy_with_spin_orbit_eV_per_atom": -0.216, "band_gap_with_spin_orbit_eV": 0.0, "states_at_fermi_level_with_spin_orbit_per_eV_per_atom": 0.25, "dimensions_of_bonding": 3, "is_polar": false, "nearest_neighbours_Å": {"Cu–Zn": 2.59, "Pt–Zn": 2.59}, "neighbours": {"Pt": "8 Zn at 2.59 Å and 4 Cu at 2.69 Å [cuboctahedron]", "Cu": "8 Zn at 2.59 Å and 2 Pt at 2.69 Å", "Zn": "2 Pt at 2.59 Å, 4 Cu at 2.59 Å and 4 Zn at 2.69 Å"}, "shortest_distances_of_other_pairs_Å": {"Cu–Cu": 3.51}, "lowest_mixture_of_other_formulas": [{"formula": "PtZn3", "space_group": "I4/mmm", "share_of_atoms": 0.571, "formation_energy_eV_per_atom": -0.441, "structure_is_from": "the Materials Project"}, {"formula": "Cu3Zn", "space_group": "Pm-3m", "share_of_atoms": 0.331, "formation_energy_eV_per_atom": -0.076, "structure_is_by_analogy": true}, {"formula": "Cu5Zn8", "space_group": "I-43m", "share_of_atoms": 0.098, "formation_energy_eV_per_atom": -0.126, "structure_is_from": "the Materials Project"}], "energy_above_that_mixture_meV_per_atom": 67}, "notes_on_the_results": {"notes": ["DFT reaches this structure both by itself and after a learned potential has taken the relaxation's first steps. No distortion of lower symmetry was looked for, except any that an order of spins or orbitals brings, so the crystal may be unstable against one.", "No lower state came from starting with parallel or opposed spins."]}, "run_times": {"relaxation_and_ground_state": ["The learned potential PET-MAD, first guess at the structure, which DFT may not use (7 atoms): 17 s on 4 vCPUs (AMD EPYC).", "r²SCAN single point, 11 runs: from 6 s (7 atoms, 300 k-points, light settings) to 15 s (14 atoms, 150 k-points, spin-polarised, light settings) on 4 vCPUs (AMD EPYC), summing to 1.7 min.", "r²SCAN single point, 2 runs (14 atoms, spin-polarised, light settings): 12 s (192 k-points) and 16 s (256 k-points) on 16 vCPUs (AMD EPYC).", "r²SCAN relaxation, 3 runs (7 atoms): from 7 s (144 k-points, 2 steps) to 15 s (7×7×7 k-mesh, 7 steps) on 4 vCPUs (AMD EPYC), summing to 35 s.", "r²SCAN single point with band energies (7 atoms, 432 k-points, bands at 194 k-points): 17 s on 4 vCPUs (AMD EPYC).", "r²SCAN single point with density of states (7 atoms, 6×6×6 k-mesh, 12×12×12 k-mesh for the density of states): 14 s on 4 vCPUs (AMD EPYC).", "r²SCAN+SOC single point with density of states (7 atoms, 6×6×6 k-mesh, 12×12×12 k-mesh for the density of states): 16 s on 16 vCPUs (AMD EPYC).", "Together these used 24 vCPU-minutes."]}}